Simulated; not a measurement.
{"material": "amorphous SiO₂/largely crystalline HfO₂ with an oxide layer of 75% Pa and 25% Ga", "family": "dipole layers between amorphous silica and largely crystalline hafnia", "design": {"dopant": "Pa", "codopant": "Ga", "share": 25}, "added_cations_1e14_per_cm2": {"Ga": 1.81, "Pa": 5.44}, "method": "Learned potentials made this structure. NEP89 quenched the two films, and PET-MAD relaxed them, and then, with every mass set to 25 u, melted the middle of the stack at 5000 K, held it at 3200 K for 4.5 ps, cooled it to 1400 K in 9 ps and then to 100 K, and relaxed it. r²SCAN at 500 eV (PAW, Γ point, dipole correction) then relaxed it for up to 12 steps, towards 0.12 eV/Å. Atoms tagged 0 stayed where the potentials put them, and those tagged 2 moved as one body. The undoped stacks' and crystalline oxides' values were calculated beforehand in the DFT code, with the same PAW files. A threshold shift is the vacuum step of a blank, which is the same stack with a layer of HfO₂, less this stack's.", "check_against_measurements": "This method missed its check: for six elements, differences between mean shifts were 0.32 V off, where 0.25 was allowed and predicting no change gives 0.44. That supports a large change's direction, and not its size. The other quantities are unchecked. No measured shift was compared for Ga. No measured shift was compared for Pa.", "limits": "There is no silicon channel, gate metal or fixed charge, and the layer was put at the interface by hand. The potentials have no explicit long-range electrostatics. PET-MAD's energies favour large dipoles more than r²SCAN's do, so it probably exaggerates differences between layers. The slab's free faces can set its gap. The melt's height is fixed by an assumed volume for each oxide, which the added thickness mostly repeats.", "note": "This is one small glass. Its step scatters from glass to glass by 0.6 to 1.2 V, depending on the layer, so only the mean of many is a prediction. A state's shares are as the DFT code divides it among the atoms, and another division would give other shares.", "zero_of_the_shifts": "The blank only adds HfO₂ to HfO₂, which should shift nothing, yet its vacuum step lies 0.26 ± 0.05 V from that of the stack with no layer, for an unknown cause. So the zero of these shifts is unsure by about that much, and those from the blank were mostly more negative than the measured ones. This layer's mean shift is negative from the blank and positive from the stack with no layer, so the calculation doesn't show which way it moves a threshold.", "threshold_shift_of_all_cells_V": {"mean": -0.136, "standard_error": 0.065, "cells": 128, "mean_from_the_stack_with_no_layer": 0.129}, "r2SCAN": {"vacuum_step_hafnia_less_silica_eV": -1.179, "slab_gap_eV": 2.57, "highest_filled_state_shares": {"O": 0.95, "Si": 0.0, "Hf": 0.05, "Pa": 0.0, "Ga": 0.0}, "lowest_empty_state_shares": {"O": 0.08, "Si": 0.0, "Hf": 0.0, "Pa": 0.91, "Ga": 0.0}, "threshold_shift_V": -0.283, "largest_force_left_eV_per_angstrom": 0.12, "dopants": {"Ga": {"effective_coordination_number": 3.72, "oxygen_bond_angstrom": 1.863, "share_of_its_oxygens_on_Si": 0.43, "share_of_its_oxygens_on_Hf": 0.57}, "Pa": {"effective_coordination_number": 5.54, "oxygen_bond_angstrom": 2.176, "share_of_its_oxygens_on_Si": 0.23, "share_of_its_oxygens_on_Hf": 0.73}}, "Si_O_Si_bridges": 41, "oxygens_on_one_Si": 14, "O_O_bonds": 0}, "structure_from_the_learned_potentials": {"cell_angstrom": [10.5, 10.5, 29.0], "elements": "O Si O O O O O O O O O O O Si Si Si O O Si Si O O O O Si Si O Si Si O Si O Si O O O O Si O Si Si O O O Si O O O O O Si O O O O O O O Si O Si O Si O O Si Si Si Si O O O Hf O O Hf Hf O O O O O O O O O O O O Hf O O O Hf O Hf O O O O O O Hf O Hf O O Hf Hf Hf O O Hf O O O Hf Hf O O O O Hf O Hf Hf O Hf O Hf O Hf O O Hf Hf O O O Hf O O O Hf O Pa Pa O O O O O O Ga O O Pa O Pa O O Ga Pa O Pa O O O O O", "tags": "01100111000100001100110111110001100100111000001010010110000111100011001111121122222111212221111211212221112211212222112211212122112221122211121211111111111111111111111111", "positions_angstrom": [[9.02, 7.674, 5.886], [8.537, 8.489, 12.236], [3.477, 7.163, 10.411], [6.569, 7.898, 8.496], [5.704, 0.952, 7.538], [2.39, 8.852, 12.323], [5.587, 8.557, 11.552], [2.802, 1.894, 9.138], [7.184, 9.766, 5.948], [5.627, 4.313, 5.32], [6.888, 3.154, 7.204], [2.893, 0.784, 12.618], [9.786, 10.264, 5.846], [10.114, 6.482, 6.224], [3.222, 9.884, 6.166], [6.782, 3.162, 5.576], [8.223, 10.101, 12.518], [0.147, 4.6, 15.459], [4.653, 4.762, 6.586], [9.652, 3.538, 5.86], [7.734, 7.415, 13.16], [10.323, 0.808, 13.786], [3.261, 10.345, 7.718], [5.856, 2.621, 9.57], [4.884, 7.09, 11.244], [2.437, 6.213, 9.607], [1.666, 10.274, 10.193], [8.713, 0.627, 13.716], [9.175, 4.836, 8.482], [6.327, 1.685, 5.086], [5.993, 0.391, 6.014], [6.767, 10.117, 9.764], [2.736, 10.171, 11.444], [0.166, 2.249, 5.719], [3.303, 5.57, 6.161], [1.196, 5.909, 10.67], [5.41, 5.811, 7.551], [2.508, 6.942, 6.578], [4.056, 10.167, 10.47], [5.537, 2.559, 11.144], [7.686, 8.881, 9.215], [2.224, 7.022, 8.171], [3.272, 8.268, 6.086], [9.987, 6.098, 7.816], [8.67, 9.215, 6.376], [1.891, 0.118, 5.545], [8.372, 8.28, 10.589], [4.352, 3.371, 7.422], [5.771, 1.023, 11.698], [10.084, 5.055, 5.414], [0.534, 0.724, 6.248], [9.708, 4.4, 9.946], [1.067, 7.062, 5.866], [3.978, 3.119, 11.228], [6.5, 3.575, 11.9], [8.748, 9.251, 7.998], [8.274, 3.358, 5.004], [9.363, 3.619, 7.444], [5.638, 2.512, 8.011], [5.8, 6.176, 10.266], [5.613, 10.083, 10.9], [4.606, 6.263, 12.614], [0.367, 4.508, 11.067], [4.597, 10.316, 5.446], [0.81, 0.624, 7.878], [6.348, 6.304, 8.751], [2.817, 3.217, 10.046], [1.098, 0.533, 16.676], [2.168, 0.381, 8.768], [7.698, 5.417, 8.746], [7.979, 10.479, 15.005], [2.995, 4.686, 9.315], [3.478, 7.456, 18.531], [7.07, 8.977, 20.257], [5.577, 0.909, 18.472], [1.926, 0.749, 23.563], [5.237, 3.666, 16.057], [8.593, 3.22, 17.706], [3.675, 7.148, 23.994], [3.675, 9.955, 23.935], [7.174, 9.957, 23.943], [7.177, 1.898, 23.993], [3.676, 4.706, 23.94], [10.121, 5.04, 18.367], [6.858, 3.438, 20.249], [3.583, 6.088, 20.039], [8.915, 4.752, 21.987], [6.423, 7.908, 15.817], [8.924, 7.473, 22.179], [8.924, 0.751, 23.565], [5.424, 10.0, 21.982], [10.099, 8.317, 12.669], [5.24, 3.614, 18.164], [5.283, 9.938, 19.848], [2.165, 8.861, 18.236], [1.926, 6.0, 23.567], [3.917, 5.092, 15.41], [2.002, 6.58, 13.914], [8.914, 10.001, 21.981], [2.122, 0.896, 17.924], [7.173, 4.708, 23.948], [5.424, 4.752, 21.986], [5.426, 0.75, 23.567], [0.313, 8.922, 20.363], [5.336, 4.921, 19.837], [3.732, 3.542, 20.271], [3.675, 1.896, 23.993], [0.176, 3.336, 22.467], [1.802, 5.057, 19.791], [1.964, 10.106, 19.754], [1.923, 4.748, 21.985], [5.195, 6.163, 18.007], [3.677, 8.586, 22.464], [1.926, 2.221, 22.176], [5.426, 7.473, 22.182], [1.923, 9.996, 21.98], [3.572, 2.251, 18.575], [9.254, 5.658, 20.066], [0.173, 9.955, 23.933], [0.176, 7.148, 23.993], [0.019, 3.73, 20.386], [0.41, 0.985, 19.89], [0.176, 8.585, 22.463], [9.066, 7.488, 18.805], [7.175, 3.341, 22.47], [7.005, 2.402, 18.518], [7.177, 7.149, 23.996], [3.676, 3.337, 22.467], [2.101, 3.034, 14.045], [0.099, 6.079, 16.717], [0.177, 1.896, 23.992], [8.924, 6.002, 23.57], [5.428, 2.223, 22.181], [7.151, 6.01, 19.716], [3.422, 1.407, 14.46], [5.426, 6.001, 23.571], [8.926, 2.225, 22.179], [0.174, 4.706, 23.938], [0.439, 1.982, 16.212], [0.094, 2.998, 14.285], [1.891, 3.426, 18.487], [1.925, 7.47, 22.178], [0.46, 6.352, 20.517], [7.175, 8.59, 22.467], [4.966, 2.848, 14.122], [10.342, 2.512, 18.538], [1.147, 8.649, 14.018], [10.443, 4.265, 12.611], [8.369, 1.173, 19.316], [3.616, 0.798, 20.009], [8.367, 2.288, 13.76], [10.367, 10.319, 17.47], [7.688, 9.513, 17.638], [7.417, 6.624, 14.767], [1.986, 10.478, 15.402], [5.13, 8.775, 18.137], [7.055, 7.264, 17.858], [1.938, 6.186, 17.918], [6.29, 10.267, 16.23], [4.807, 0.001, 14.873], [1.425, 3.287, 10.846], [6.851, 3.357, 13.631], [9.165, 9.69, 19.36], [8.514, 6.394, 16.318], [3.186, 4.992, 13.559], [3.756, 2.32, 16.402], [0.33, 7.864, 15.67], [6.56, 2.086, 16.396], [3.678, 8.721, 20.312], [6.726, 4.809, 14.795]]}, "structure_after_r2SCAN": {"cell_angstrom": [10.5, 10.5, 29.0], "elements": "O Si O O O O O O O O O O O Si Si Si O O Si Si O O O O Si Si O Si Si O Si O Si O O O O Si O Si Si O O O Si O O O O O Si O O O O O O O Si O Si O Si O O Si Si Si Si O O O Hf O O Hf Hf O O O O O O O O O O O O Hf O O O Hf O Hf O O O O O O Hf O Hf O O Hf Hf Hf O O Hf O O O Hf Hf O O O O Hf O Hf Hf O Hf O Hf O Hf O O Hf Hf O O O Hf O O O Hf O Pa Pa O O O O O O Ga O O Pa O Pa O O Ga Pa O Pa O O O O O", "tags": "01100111000100001100110111110001100100111000001010010110000111100011001111121122222111212221111211212221112211212222112211212122112221122211121211111111111111111111111111", "positions_angstrom": [[9.02, 7.674, 5.886], [8.59, 8.501, 12.1], [3.491, 7.152, 10.4], [6.569, 7.898, 8.496], [5.704, 0.952, 7.538], [2.558, 8.847, 12.258], [5.582, 8.582, 11.527], [2.76, 1.896, 9.178], [7.184, 9.766, 5.948], [5.627, 4.313, 5.32], [6.888, 3.154, 7.204], [2.813, 0.846, 12.427], [9.786, 10.264, 5.846], [10.114, 6.482, 6.224], [3.222, 9.884, 6.166], [6.782, 3.162, 5.576], [8.234, 10.108, 12.348], [0.08, 4.592, 15.309], [4.653, 4.762, 6.586], [9.652, 3.538, 5.86], [7.801, 7.404, 12.989], [10.341, 0.806, 13.59], [3.261, 10.345, 7.718], [5.861, 2.595, 9.557], [4.902, 7.107, 11.229], [2.445, 6.226, 9.586], [1.674, 10.184, 10.139], [8.74, 0.636, 13.538], [9.175, 4.836, 8.482], [6.327, 1.685, 5.086], [5.993, 0.391, 6.014], [6.798, 10.131, 9.747], [2.78, 10.165, 11.341], [0.166, 2.249, 5.719], [3.303, 5.57, 6.161], [1.186, 5.952, 10.621], [5.41, 5.811, 7.551], [2.508, 6.942, 6.578], [4.098, 10.194, 10.376], [5.566, 2.571, 11.128], [7.683, 8.885, 9.18], [2.224, 7.022, 8.171], [3.272, 8.268, 6.086], [9.987, 6.098, 7.816], [8.67, 9.215, 6.376], [1.891, 0.118, 5.545], [8.403, 8.237, 10.49], [4.352, 3.371, 7.422], [5.765, 1.032, 11.691], [10.084, 5.055, 5.414], [0.534, 0.724, 6.248], [9.732, 4.368, 9.915], [1.067, 7.062, 5.866], [4.018, 3.178, 11.196], [6.587, 3.572, 11.812], [8.748, 9.251, 7.998], [8.274, 3.358, 5.004], [9.363, 3.619, 7.444], [5.638, 2.512, 8.011], [5.809, 6.176, 10.264], [5.636, 10.102, 10.866], [4.639, 6.269, 12.592], [0.364, 4.564, 11.032], [4.597, 10.316, 5.446], [0.81, 0.624, 7.878], [6.348, 6.304, 8.751], [2.828, 3.24, 10.046], [1.053, 0.502, 16.427], [2.168, 0.381, 8.768], [7.698, 5.417, 8.746], [7.983, 10.522, 14.826], [2.991, 4.696, 9.295], [3.451, 7.457, 18.182], [7.032, 8.968, 19.883], [5.584, 0.92, 18.131], [1.893, 0.735, 23.203], [5.146, 3.748, 15.812], [8.591, 3.212, 17.329], [3.642, 7.134, 23.635], [3.642, 9.941, 23.576], [7.141, 9.943, 23.584], [7.144, 1.884, 23.634], [3.643, 4.692, 23.581], [10.08, 5.007, 18.094], [6.868, 3.475, 19.887], [3.532, 6.095, 19.698], [8.883, 4.738, 21.627], [6.378, 7.981, 15.536], [8.892, 7.46, 21.82], [8.892, 0.738, 23.206], [5.391, 9.986, 21.622], [10.162, 8.377, 12.492], [5.203, 3.629, 17.873], [5.235, 9.956, 19.504], [2.233, 8.943, 17.845], [1.893, 5.986, 23.208], [3.766, 5.084, 15.198], [1.961, 6.534, 13.681], [8.882, 9.987, 21.622], [2.009, 0.97, 17.685], [7.141, 4.694, 23.589], [5.392, 4.738, 21.627], [5.394, 0.737, 23.207], [0.287, 8.886, 19.985], [5.297, 4.948, 19.515], [3.71, 3.544, 19.947], [3.642, 1.882, 23.634], [0.144, 3.323, 22.108], [1.738, 5.088, 19.48], [1.917, 10.105, 19.421], [1.89, 4.734, 21.625], [5.176, 6.185, 17.69], [3.645, 8.572, 22.105], [1.894, 2.207, 21.816], [5.393, 7.459, 21.822], [1.89, 9.983, 21.62], [3.531, 2.275, 18.287], [9.181, 5.675, 19.757], [0.14, 9.942, 23.573], [0.144, 7.134, 23.634], [0.003, 3.698, 20.04], [0.3, 0.919, 19.572], [0.143, 8.571, 22.104], [9.016, 7.495, 18.513], [7.143, 3.328, 22.111], [6.996, 2.444, 18.156], [7.144, 7.136, 23.636], [3.644, 3.323, 22.107], [2.048, 3.064, 13.868], [0.004, 6.119, 16.485], [0.144, 1.883, 23.633], [8.891, 5.988, 23.211], [5.395, 2.21, 21.822], [7.08, 6.058, 19.441], [3.372, 1.442, 14.264], [5.394, 5.987, 23.212], [8.893, 2.211, 21.82], [0.142, 4.692, 23.579], [0.401, 1.958, 15.969], [0.034, 3.01, 14.122], [1.861, 3.476, 18.16], [1.893, 7.457, 21.818], [0.386, 6.346, 20.224], [7.142, 8.576, 22.108], [4.846, 2.965, 13.873], [10.349, 2.552, 18.199], [1.221, 8.598, 13.837], [10.384, 4.368, 12.55], [8.343, 1.218, 18.954], [3.592, 0.789, 19.676], [8.397, 2.299, 13.593], [10.325, 10.286, 17.202], [7.63, 9.511, 17.347], [7.347, 6.664, 14.568], [1.976, 10.476, 15.184], [5.111, 8.802, 17.788], [7.018, 7.357, 17.628], [1.853, 6.255, 17.632], [6.239, 10.294, 15.96], [4.8, 0.06, 14.56], [1.486, 3.383, 10.922], [6.872, 3.366, 13.551], [9.134, 9.765, 19.116], [8.448, 6.433, 16.089], [3.137, 4.933, 13.309], [3.712, 2.309, 16.163], [0.323, 7.89, 15.441], [6.485, 2.154, 16.026], [3.649, 8.714, 19.954], [6.675, 4.845, 14.652]]}, "run_times": ["melt and quench of 2 cells with the learned potential PET-MAD, 64 runs (170 atoms): 2,707 to 6,638 s each on 4 vCPUs (AMD EPYC, Intel Xeon).", "r²SCAN relaxation, 128 runs (170 atoms): 291 to 1,567 s each on 16 vCPUs (AMD EPYC, Intel Xeon).", "HSE06 single point, 4 runs (170 atoms): 476 to 1,054 s each on 16 vCPUs (AMD EPYC, Intel Xeon)."]}